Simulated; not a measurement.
{"formula": "SrZr3N4", "space_group": "R-3m", "property": "optical response and colour of a metal", "method": {"name": "r²SCAN", "program": "dft", "known_error": "In our tests on 21 metals, its reflectance near 633 nm missed the measured one by 4 percentage points in the median, but by 19 to 28 in copper, TiN and AuAl₂, and in an earlier test by 38 in VN."}, "notes": ["The spectrum is that of independent particles, without local fields or spin–orbit coupling. The free electrons' damping isn't calculated, but taken as 0.1 eV. The transitions between bands are smeared by 0.1 eV, and their lifetimes, which would smooth peaks and dips, are left out.", "A reflectance is a flat surface's at normal incidence, and the colour is that of its mirror reflection in daylight. They and ε are means over polarisations. The film is free-standing and has that mean ε, and the sunlight is AM1.5G. The sphere is far smaller than the wavelength, and a value for a range is a mean over photon energy. The dip is the lowest clear local minimum from 390 to 750 nm, and its place is only rough.", "The lowest plasmon is taken as the first energy at which ε₁ rises through zero with an ε₂ under 2, or under 5 if that zero is sharp. The strongest peak of energy loss can lie far higher."], "values": {"unscreened_plasma_energy_of_free_electrons_eV": 4.63, "least_unscreened_plasma_energy_over_polarisations_eV": 3.92, "polarisation_of_plasmon_and_onset": "across c", "lowest_plasmon_eV": 2.17, "interband_onset_eV": null, "width_of_clear_window_above_plasmon_eV": 0.31, "reflectance_percent": {"450 nm": 14, "550 nm": 26, "633 nm": 74, "650 nm": 76}, "permittivity_at_633_nm": {"ε1": -4.3, "ε2": 1.7}, "dip_in_reflectance": {"wavelength_nm": 500, "reflectance_percent": 11}, "interband_ε2": {"0.5 eV": 6.6, "0.75 eV": 9.4, "1 eV": 30, "1.25 eV": 12, "1.5 eV": 5.7, "2 eV": 1.2, "3 eV": 2.0, "5 eV": 4.9}, "plasmonic_quality_−ε1/ε2_at_633_nm": 2.5, "colour_CIELAB": {"L*": 66, "a*": 32, "b*": 39, "C*": 51}, "sunlight_absorbed_by_an_opaque_piece_percent": 39, "daylight_through_a_10_nm_film_percent": 88, "width_of_hyperbolic_range_eV": 0.15, "absorption_of_a_small_sphere_in_water_um2_per_um3": {"400 to 700 nm": 33, "700 to 1350 nm": 8.3}, "mean_interband_ε2_from_800_to_2500_nm": 14}, "structure": {"cell": {"a": 3.297, "c": 33.689}, "sites": [["Sr", "3a", 0, 0, 0], ["Zr", "3b", 0, 0, 0.5], ["Zr", "6c", 0, 0, 0.2457], ["N", "6c", 0, 0, 0.1275], ["N", "6c", 0, 0, 0.3866]], "relaxed_in": "r²SCAN", "starting_structure": "a calculated one, made by putting other elements into a structure from the Materials Project or the Crystallography Open Database and relaxing it with the learned potential PET-OMat"}, "ground_state": {"method": "r²SCAN", "program": "dft", "energy_above_hull_meV_per_atom": 8, "magnetic_order": "none"}, "notes_on_the_results": {"notes": ["The free electrons' plasma energy is 4.63 eV (5.0 across c and 3.9 along c). The plasmon is given for light polarised across c, where the crystal conducts best. With the transitions between bands, the lowest plasmon lies at 2.17 eV, where that polarisation's ε₁ rises through zero and ε₂, with the free electrons' part, is 0.72. By axis, the lowest plasmons are: 2.17 eV across c and 2.46 eV (a zero at 0.61 eV is too damped) along c.", "Up to 8 eV, the mean ε₂ of the transitions between bands has local peaks of 30 at 1.0 eV and 8.8 at 7.1 eV. For light polarised across c, the ε₂ of the transitions between bands is already over 1 at 0.3 eV, the lowest energy that is looked at, so no onset is given. But it falls under 1 higher up. Counting only energies below 5 eV, it stays there longest from 1.86 eV, and that stretch ends at 2.48 eV. It stays under 1 from the plasmon up to 2.48 eV, which is a clear window of 0.31 eV.", "At 633 nm, depending on the polarisation, it reflects 71% across c and 79% along c, a contrast of 8 points.", "Between 0.5 and 5 eV, a small sphere of it in water absorbs with its most prominent peak at 1.90 eV, where its cross-section for each volume is 116 μm² per μm³ and ε is −3.4 + 1.2i for the polarisation that absorbs most. The sphere's plasmon needs ε₁ near −3.5 and a small ε₂.", "From 0.65 eV to 0.80 eV the crystal is hyperbolic: ε₁ is negative for one polarisation and positive for another, and in both larger in size than ε₂. The loss matters least at 0.72 eV, where ε is −52 + 11i across c and 26 + 16i along c. Its lower end is set by the positive ε₁, and just beyond it ε is 7.2 + 8.6i along c. Its upper end is set by the positive ε₁, and just beyond it ε is 35 + 38i along c."]}, "run_times": {"this_property": ["r²SCAN single point with independent-particle optics (8 atoms, 675 k-points, 54 empty bands): 20 min on 4 vCPUs (AMD EPYC)."]}}